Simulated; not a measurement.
{"formula": "CrMnGa", "space_group": "I4mm", "property": "optical response and colour of a metal", "method": {"name": "r²SCAN", "program": "dft", "known_error": "In our tests on 21 metals, its reflectance near 633 nm missed the measured one by 4 percentage points in the median, but by 19 to 28 in copper, TiN and AuAl₂, and in an earlier test by 38 in VN."}, "notes": ["The spectrum is that of independent particles, without local fields or spin–orbit coupling. The free electrons' damping isn't calculated, but taken as 0.1 eV. The transitions between bands are smeared by 0.1 eV, and their lifetimes, which would smooth peaks and dips, are left out.", "A reflectance is a flat surface's at normal incidence, and the colour is that of its mirror reflection in daylight. They and ε are means over polarisations. The film is free-standing and has that mean ε, and the sunlight is AM1.5G. The sphere is far smaller than the wavelength, and a value for a range is a mean over photon energy. The dip is the lowest clear local minimum from 390 to 750 nm, and its place is only rough.", "These are the figures of the magnetic order that is given, and can change much with that order. The plasma energy and colour can be far off if the moments are false.", "The lowest plasmon is taken as the first energy at which ε₁ rises through zero with an ε₂ under 2, or under 5 if that zero is sharp. The strongest peak of energy loss can lie far higher. Over 8 eV ε₁ often grazes zero, so the plasmon can be many eV wide, and another zero could have counted. Its energy hasn't been tested against measurement.", "The remaining notes are on the crystal's structure and ground state.", "r²SCAN puts the magnetic metals Cr, Fe and Co too low in energy beside many of their compounds, so one that has been made can seem unstable, most of all where that element is among its competing phases.", "r²SCAN can give a metal moments that are too large, or that the real one lacks, and can choose the wrong order.", "r²SCAN's large moments on Cr or Mn made several metals' volumes over 5% too large in our tests."], "structure": {"cell": {"a": 3.14, "c": 8.69}, "sites": [["Cr", "2a", 0, 0, 0], ["Mn", "2a", 0, 0, 0.3407], ["Ga", "2a", 0, 0, 0.6731]], "relaxed_in": "r²SCAN", "starting_structure": "a calculated one from the Alexandria database"}, "values": {"unscreened_plasma_energy_of_free_electrons_eV": 3.58, "least_unscreened_plasma_energy_over_polarisations_eV": 2.34, "polarisation_of_plasmon_and_onset": "across c", "lowest_plasmon_eV": 15.41, "interband_onset_eV": null, "reflectance_percent": {"450 nm": 46, "550 nm": 53, "633 nm": 50, "650 nm": 51}, "permittivity_at_633_nm": {"ε1": 2.8, "ε2": 18}, "dip_in_reflectance": {"wavelength_nm": 440, "reflectance_percent": 45}, "interband_ε2": {"0.5 eV": 49, "0.75 eV": 25, "1 eV": 32, "1.25 eV": 34, "1.5 eV": 29, "2 eV": 18, "3 eV": 17, "5 eV": 9.5}, "colour_CIELAB": {"L*": 77, "a*": -4, "b*": 5, "C*": 6}, "sunlight_absorbed_by_an_opaque_piece_percent": 44, "daylight_through_a_10_nm_film_percent": 23, "width_of_hyperbolic_range_eV": 0.0, "absorption_of_a_small_sphere_in_water_um2_per_um3": {"400 to 700 nm": 14, "700 to 1350 nm": 4.6}, "mean_interband_ε2_from_800_to_2500_nm": 32}, "ground_state": {"method": "r²SCAN", "program": "dft", "energy_above_hull_meV_per_atom": 45, "magnetic_order": "antiferromagnetic"}, "notes_on_the_results": {"notes": ["The free electrons' plasma energy is 3.58 eV (4.1 across c and 2.3 along c). The plasmon is given for light polarised across c, where the crystal conducts best. That polarisation's ε₁ first rises through zero at 0.82 eV, but with an ε₂ of 29 that is too damped to count as a plasmon. The lowest zero that is sharp, or has little loss, is the plasmon at 15.41 eV.", "Up to 8 eV, the mean ε₂ of the transitions between bands has local peaks of 51 at 0.5 eV, 36 at 1.2 eV and 12 at 5.4 eV. For light polarised across c, the ε₂ of the transitions between bands is already over 1 at 0.3 eV, the lowest energy that is looked at, so no onset is given. A clear window, in which it stays under 1 just above the plasmon, is looked for only where the plasmon lies under 5 eV.", "The absorption of a small sphere of it in water has no strong, clear peak between 0.5 and 5 eV, but rises to 46 μm² per μm³ by 5 eV. The sphere's plasmon needs ε₁ near −3.5 and a small ε₂.", "From 0.35 eV to 0.82 eV, ε₁ is negative for one polarisation and positive for another, and that is the widest of several such stretches. But to count as hyperbolic it has to be larger in size than ε₂ in both, and no such range is 0.05 eV wide. Within that stretch it comes nearest at 0.60 eV, where ε is −33 + 49i across c and 21 + 24i along c."]}, "run_times": {"this_property": ["r²SCAN single point with independent-particle optics (6 atoms, 968 k-points, 484-point k-mesh for the optics, 90 bands, k·p interpolation between the k-points, spin-polarised): 1.8 min on 4 vCPUs (AMD EPYC)."]}}